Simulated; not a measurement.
{"formula": "La4RhPt3", "space_group": "Pmm2", "property": "optical response and colour of a metal", "method": {"name": "r²SCAN", "program": "dft", "known_error": "In our tests on 21 metals, its reflectance near 633 nm missed the measured one by 4 percentage points in the median, but by 19 to 28 in copper, TiN and AuAl₂, and in an earlier test by 38 in VN."}, "notes": ["The spectrum is that of independent particles, without local fields or spin–orbit coupling. The free electrons' damping isn't calculated, but taken as 0.1 eV. The transitions between bands are smeared by 0.1 eV, and their lifetimes, which would smooth peaks and dips, are left out.", "A reflectance is a flat surface's at normal incidence, and the colour is that of its mirror reflection in daylight. They and ε are means over polarisations. The film is free-standing and has that mean ε, and the sunlight is AM1.5G. The sphere is far smaller than the wavelength, and a value for a range is a mean over photon energy.", "r²SCAN misplaces the f levels of La, so the transitions from or to them are unreliable.", "The lowest plasmon is taken as the first energy at which ε₁ rises through zero with an ε₂ under 2, or under 5 if that zero is sharp. The strongest peak of energy loss can lie far higher. Over 8 eV ε₁ often grazes zero, so the plasmon can be many eV wide, and another zero could have counted. Its energy hasn't been tested against measurement."], "structure": {"cell": {"a": 3.991, "b": 4.49, "c": 11.101}, "sites": [["La", "1a", 0, 0, 0], ["La", "1b", 0, 0.5, 0.2795], ["La", "1c", 0.5, 0, 0.5131], ["La", "1d", 0.5, 0.5, 0.7808], ["Rh", "1a", 0, 0, 0.7435], ["Pt", "1b", 0, 0.5, 0.5571], ["Pt", "1c", 0.5, 0, 0.2355], ["Pt", "1d", 0.5, 0.5, 0.0558]], "relaxed_in": "r²SCAN", "starting_structure": "a calculated one from the Alexandria database"}, "values": {"unscreened_plasma_energy_of_free_electrons_eV": 4.49, "least_unscreened_plasma_energy_over_polarisations_eV": 3.62, "polarisation_of_plasmon_and_onset": "along b", "lowest_plasmon_eV": 11.01, "interband_onset_eV": null, "reflectance_percent": {"450 nm": 48, "550 nm": 49, "633 nm": 48, "650 nm": 48}, "permittivity_at_633_nm": {"ε1": 5.6, "ε2": 19}, "interband_ε2": {"0.5 eV": 38, "0.75 eV": 22, "1 eV": 13, "1.25 eV": 15, "1.5 eV": 13, "2 eV": 19, "3 eV": 15, "5 eV": 8.6}, "colour_CIELAB": {"L*": 75, "a*": 0, "b*": 1, "C*": 1}, "sunlight_absorbed_by_an_opaque_piece_percent": 46, "daylight_through_a_10_nm_film_percent": 25, "width_of_hyperbolic_range_eV": 0.0, "absorption_of_a_small_sphere_in_water_um2_per_um3": {"400 to 700 nm": 14, "700 to 1350 nm": 7.9}, "mean_interband_ε2_from_800_to_2500_nm": 18}, "ground_state": {"method": "r²SCAN", "program": "dft", "energy_above_hull_meV_per_atom": 5, "magnetic_order": "none"}, "notes_on_the_results": {"notes": ["The free electrons' plasma energy is 4.49 eV (4.7 along a, 5.0 along b and 3.6 along c). The plasmon is given for light polarised along b, where the crystal conducts best. That polarisation's ε₁ first rises through zero at 1.54 eV, but with an ε₂ of 13 that is too damped to count as a plasmon. The lowest zero that is sharp, or has little loss, is the plasmon at 11.01 eV.", "Up to 8 eV, the mean ε₂ of the transitions between bands has a local peak of 19 at 2.0 eV. For light polarised along b, the ε₂ of the transitions between bands is already over 1 at 0.3 eV, the lowest energy that is looked at, so no onset is given. A clear window, in which it stays under 1 just above the plasmon, is looked for only where the plasmon lies under 5 eV.", "At 633 nm, depending on the polarisation, it reflects 47% along a, 48% along b and 51% along c, a contrast of 4 points.", "The absorption of a small sphere of it in water has no strong, clear peak between 0.5 and 5 eV, but rises to 60 μm² per μm³ by 5 eV. The sphere's plasmon needs ε₁ near −3.5 and a small ε₂.", "From 2.64 eV to 3.49 eV, ε₁ is negative for one polarisation and positive for another, and that is the widest of several such stretches. But to count as hyperbolic it has to be larger in size than ε₂ in both, and no such range is 0.05 eV wide. Within that stretch it comes nearest at 3.12 eV, where ε is 2.9 + 14i along a, −2.1 + 14i along b and −1.6 + 15i along c."]}, "run_times": {"this_property": ["r²SCAN single point with independent-particle optics (8 atoms, 294 k-points, 147-point k-mesh for the optics, 185 bands, k·p interpolation between the k-points): 2.5 min on 4 vCPUs (AMD EPYC)."]}}